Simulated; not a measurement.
{"formula": "V8W", "space_group": "I4/mmm", "property": "magnetic moments under pressure", "method": {"name": "r²SCAN, from cells of slightly less and more volume with the shape and atoms relaxed, at 0 K", "program": "dft", "known_error": "In our tests of r²SCAN on three strongly magnetic metals, the net moment's fall with pressure was within 12% of the measured one in two of them, but three times too small in YFe₂, and in 29 crystals whose d ln m/d ln V was 1 or more, another meta-GGA found no magnetic order in half, and typically differed by a factor of two in the rest."}, "notes": ["The values leave out spin–orbit coupling."], "caution": "Some of these results are doubtful; see the notes after them.", "structure": {"cell": {"a": 9.038, "c": 3.015}, "sites": [["V", "8h", 0.3315, 0.3315, 0], ["V", "8i", 0.3356, 0, 0], ["W", "2a", 0, 0, 0]], "relaxed_in": "r²SCAN", "starting_structure": "a calculated one from the Alexandria database"}, "values": {"log_moment_slope_with_log_volume": 15.0, "hydrostatic_bulk_modulus_GPa": 148}, "ground_state": {"method": "r²SCAN", "program": "dft", "energy_above_hull_meV_per_atom": 8, "magnetic_order": "antiferromagnetic", "kind_of_order_is_decided_in_this_method": false}, "notes_on_the_results": {"notes": ["With 2% less and more volume (steps of 0.02 in ln V), and the shape and atoms relaxed, in the same magnetic order, the pressure changes by +3.07 and −2.84 GPa, which is a bulk modulus of 148 GPa. Each 1% of volume changes a by 0.32% and c by 0.36%.", "The integral of the spin density's size, which is 0.52 μB per atom, changes by −33.74% when squeezed and by +26.29% when stretched, so d ln m/d ln V is 15.01.", "Its elastic constants give a hydrostatic bulk modulus of 157 GPa instead, so the modulus and any slopes are rough.", "The remaining notes are on the crystal's structure and ground state.", "The magnetic order is undecided, since the lowest states are too close to rank with confidence. DFT often gives a metal weak moments that the real one lacks, so this one's may not be real.", "In its magnetic order, a distortion strains the crystal by up to 0.8%, which is averaged out in the structure that is given."]}, "run_times": {"this_property": ["r²SCAN relaxation in a fixed cell, 11 runs (18 atoms, 384 k-points, spin-polarised): from 1.7 min (2 steps) to 4.5 min (5 steps) on 16 vCPUs (AMD EPYC), summing to 32 min."]}}